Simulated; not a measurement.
{"formula": "LaCuO2", "space_group": "R-3m", "property": "vacancy", "of": {"defect": "La vacancy", "charge": 0}, "method": {"name": "r²SCAN supercell, relaxed in a fixed cell", "program": "dft", "known_error": "In 25 pure metals the vacancy's energy was 0.3 eV from the measured one on average and up to 1.1 eV off, and five vacancies other than O's in compounds with a gap were 0.2 to 1.1 eV too low; no alloy or metallic compound was checked, and of magnetic compounds only two oxides, whose O vacancies were 0.3 and 0.9 eV too high."}, "notes": ["It is in a supercell of 64 atoms that repeats every 10.5 Å.", "In the compound the chemical potential of La is at most its element's, and wherever it is lower, the vacancy costs less by as much.", "Only the neutral defect was calculated, though in a crystal with a gap a charged one may cost less.", "The remaining notes are on the crystal's structure and ground state.", "r²SCAN binds monovalent Cu in oxides too weakly against divalent Cu and the metal, by about 0.1 eV for each Cu atom in our test against measurement. So it makes Cu₂O unstable against CuO and Cu, though the real one is stable.", "r²SCAN puts Cu's and Ag's filled d levels too high, so such a compound's gap is typically 0.8 to 1.5 eV too narrow, and can close."], "caution": "Some of these results are doubtful; see the notes after them.", "structure": {"cell": {"a": 3.853, "c": 16.889}, "sites": [["La", "3a", 0, 0, 0], ["Cu", "3b", 0, 0, 0.5], ["O", "6c", 0, 0, 0.3937]], "relaxed_in": "r²SCAN", "starting_structure": "a measured one from the Crystallography Open Database"}, "values": {"formation_energy_with_its_atom_put_in_its_element_eV": 11.09, "the_same_with_no_atom_moved_eV": 12.73, "element_as": "double hcp La (space group P6_3/mmc)", "change_of_net_moment_muB": 3.0}, "ground_state": {"method": "r²SCAN", "program": "dft", "energy_above_hull_meV_per_atom": 19, "magnetic_order": "none"}, "notes_on_the_results": {"notes": ["Relaxing moves the nearest atoms: 6 O by 0.41 Å outwards.", "The crystal's gap in r²SCAN is 2.74 eV, and the vacancy leaves 3.0 empty states about 0.2 eV above the valence band.", "Many real oxides, nitrides and halides trap a hole on one or two anions beside a cation's vacancy, and a functional without exact exchange tends to spread it. So such a vacancy's empty levels may lie much deeper in the gap, and nothing here shows that it is a shallow acceptor.", "A learned potential (PET-OMat) gave DFT its first guess, and found no other low minimum by pushing the atoms around this vacancy. From the undistorted crystal, DFT reached the same energy. Two further starting structures for DFT had a new bond between two of the vacancy's anions. Those gave no clearly lower form. Also relaxed: the same site from a starting structure with bonded anions, 1.80 eV higher (its largest move is O's 1.21 Å and its shortest new contact is O–O at 1.53 Å)."]}, "run_times": {"this_property": ["The learned potential PET-OMat, relaxations of a supercell with a vacancy (63 atoms, 1 defect position): 55 s on 16 vCPUs (AMD EPYC).", "r²SCAN relaxation in a fixed cell, 9 runs (2×2×2 k-mesh): from 23 s (64 atoms, 5 steps) to 1.7 min (63 atoms, spin-polarised, 6 steps) on 16 vCPUs (AMD EPYC), summing to 8.9 min.", "r²SCAN single point, 16 runs (63 atoms, spin-polarised): from 26 s to 2.4 min (both of those: 2×2×2 k-mesh) on 16 vCPUs (AMD EPYC), summing to 17 min.", "r²SCAN single point, 2 runs (4 atoms): 4 s (128 k-points) and 5 s (432 k-points) on 4 vCPUs (AMD EPYC).", "Together these used 7.3 vCPU-hours.", "Its runs, timed or not, include those on the perfect crystal, but not any shared ones behind its element's energy."]}}